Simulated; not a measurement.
{"guest": "N", "face": "tetragonal MoSi₂(112)", "about": "N on the face and between the atoms under it. That bears on whether it gathers at the face of a growing film of MoSi2, or is buried in it. The face was cut from the crystal with a = 3.22, c = 7.87 Å, with Si outermost. Its outer atoms shift off their symmetric places, in patterns that lie within 0.02 eV a cell of one another.", "coverage": "1 N atom in the cell, or 1.2 on each nm²", "method": "Plane-wave PAW DFT in VASP 6.6.1, with its usual datasets at 450 eV. rev-vdW-DF2 made the structures, from the proposals of the learned potential PET-MAD. RPBE, BEEF-vdW and r²SCAN+rVV10 are single points on those, with all lengths scaled to each one's own lattice. The face is an ideal one, in a small cell with no other defect, and energies are electronic unless they say otherwise. The slab is Mo20Si48, 10.3 Å thick with its lowest 20 atoms held, in a cell of 0.83 nm² by 24 Å. Its k-mesh is 3×2 shifted for structures and 4×4 shifted for energies, which are extrapolated from a Gaussian smearing of 0.2 eV, and have a dipole correction. The slab's runs have no spin, and each state was tested for a magnet from one start in rev-vdW-DF2. As the clean slab relaxed, an atom moved by 0.34 Å from the ideal cut. Against rev-vdW-DF2's, lengths are +0.5% in RPBE, +0.0% in BEEF-vdW, -0.5% in r²SCAN+rVV10. A depth is measured from the surface that a ball of radius 4 Å traces as it rolls over the film's nuclei. An atom is on the face where that is negative, shallow down to 2.15 Å, and deep from there to 4.3 Å.", "search": "PET-MAD relaxed 224 starts of the atom, on the face and under it, and found 37 minima that leave the other atoms on their sites. DFT relaxed the lowest few of each zone. A zone's state is the lowest that ended there. Any structure in which whole planes of the film had slid was set aside, even if lower, since these values are for the unfaulted film. PET-MAD then tried 96 bands between near minima, and 48 pushes of the atom. A top is the highest saddle that DFT converged on the lowest route that was found between two states, and was followed down on both sides. A route may begin at any site on the face whose depth is less than −0.8 Å, since moves along the face are taken to be easier. A lower state or route may exist, and a hop this near the face needn't have the bulk's barrier. Last, as a test, each buried state with a film atom over 0.6 Å off its clean site was shaken at random, by about 0.08 Å an atom, and relaxed again. One such shake can miss an unstable state.", "known_errors": ["Our check against measurements, mostly quoted ones, had only lone atoms in pure metals, with no halogen and only two on a lattice site. It added the interstitials' zero-point energies. For the deepest H's energy against the enthalpy of solution in the bulk, in 14 cases (H), rev-vdW-DF2 was off by a mean 0.11 eV (24% of their mean size), and by 21% in the changes between them, which met our mark. The first figure is 42% in RPBE, 52% in BEEF-vdW and 23% in r²SCAN+rVV10. For the face's state against the deepest, beside the enthalpy of segregation, in 15 cases (C, S, Si and H), rev-vdW-DF2 was off by a mean 0.29 eV (23% of their mean size), and by 56% in the changes between them, which missed our mark. The first figure is 25% in RPBE, 25% in BEEF-vdW and 30% in r²SCAN+rVV10. Those on a lattice site were off by 0.70 eV (50%) and 0.75 eV (79%), against measurements that we had marked beforehand as weak.", "For the barriers against measured ones, most of which are of diffusion in the bulk and were set beside the inner hop's, in 15 cases (C, H, N and O), rev-vdW-DF2 was off by a mean 0.24 eV (18% of their mean size), and by 34% in the changes between them, which missed our mark. The first figure is 17% in RPBE, 19% in BEEF-vdW and 19% in r²SCAN+rVV10.", "In random samples, the differences between a case's states and tops moved by a mean 0.01 eV (1% of their mean size) and at most 0.10 eV, in 174 cases, with two more k-points each way in rev-vdW-DF2. Lone atoms' formation energies then moved by a mean 0.01 eV (1% of their mean size) and at most 0.14 eV, in 171 cases. The Bader charges' grid wasn't tested.", "Our DFT code, a second code with its own datasets, differed on the energies between states and tops by a mean 0.02 eV (1% of their mean size) and at most 0.14 eV, in 122 cases, and in r²SCAN+rVV10 by a mean 0.02 eV (1% of their mean size) and at most 0.15 eV, in 122 cases. It didn't repeat the formation energies.", "On lattice sites, a larger slab moved those differences in rev-vdW-DF2 by a mean 0.11 eV (13% of their mean size) and at most 0.53 eV, in 18 cases, and the formation energies by a mean 0.09 eV (5% of their mean size) and at most 0.59 eV, in 20 cases.", "Between the atoms, a larger slab moved those differences in rev-vdW-DF2 by a mean 0.08 eV (4% of their mean size) and at most 0.37 eV, in 9 cases, and the formation energies by a mean 0.05 eV (4% of their mean size) and at most 0.20 eV, in 9 cases.", "With three times the starts, on the same potential, 1 of 119 states and 1 of 15 tops were new or over 0.05 eV lower."], "states": {"on the face": {"formation_energy_eV": {"from": "NH3 less 3/2 H2, in the gas", "rev-vdW-DF2": -0.1, "RPBE": 0.28, "BEEF-vdW": -0.01, "r²SCAN+rVV10": -0.03, "range": "0.38 eV, 362% of their mean size", "signs": "differ"}, "in_rev-vdW-DF2": {"depth_Å": -1.1, "height_over_the_clean_face's_outermost_atoms_Å": 0.49, "nearest_neighbours_Å": {"Si": [1.72, 1.73], "Mo": [2.22]}, "bader_charge_e": -1.91, "largest_move_of_a_film_atom_Å": 0.45, "strain_energy_of_the_film_without_its_guests_on_the_structures_mesh_eV": 0.32, "wavenumbers_cm-1": "335 507 771", "it_and_its_neighbours_Å": "N 0.00 0.00 0.49; Si 1.44 0.03 -0.45; Si -1.16 -1.24 0.13; Mo -1.00 1.13 -1.13"}}, "shallow": {"formation_energy_eV": {"from": "NH3 less 3/2 H2, in the gas", "rev-vdW-DF2": 1.7, "RPBE": 2.26, "BEEF-vdW": 1.93, "r²SCAN+rVV10": 2.01, "range": "0.56 eV, 28% of their mean size", "signs": "agree"}, "energy_over_that_on_the_face_eV": {"rev-vdW-DF2": 1.8, "RPBE": 1.98, "BEEF-vdW": 1.94, "r²SCAN+rVV10": 2.03, "range": "0.23 eV, 12% of their mean size", "signs": "agree"}, "in_rev-vdW-DF2": {"depth_Å": 0.19, "height_over_the_clean_face's_outermost_atoms_Å": -1.02, "nearest_neighbours_Å": {"Si": [1.74, 1.74], "Mo": [2.22]}, "bader_charge_e": -2.02, "largest_move_of_a_film_atom_Å": 0.65, "strain_energy_of_the_film_without_its_guests_on_the_structures_mesh_eV": 1.57, "wavenumbers_cm-1": "371 408 808", "it_and_its_neighbours_Å": "N 0.00 0.00 -1.02; Si -0.03 1.69 -1.43; Si 0.03 -1.47 -0.09; Mo 0.00 -0.98 -3.01"}}, "deep": {"formation_energy_eV": {"from": "NH3 less 3/2 H2, in the gas", "rev-vdW-DF2": 2.62, "RPBE": 3.22, "BEEF-vdW": 2.99, "r²SCAN+rVV10": 3.09, "range": "0.60 eV, 20% of their mean size", "signs": "agree"}, "energy_over_that_on_the_face_eV": {"rev-vdW-DF2": 2.72, "RPBE": 2.93, "BEEF-vdW": 3.0, "r²SCAN+rVV10": 3.11, "range": "0.39 eV, 13% of their mean size", "signs": "agree"}, "in_rev-vdW-DF2": {"depth_Å": 2.76, "height_over_the_clean_face's_outermost_atoms_Å": -3.41, "nearest_neighbours_Å": {"Si": [1.76, 1.78], "Mo": [2.0, 2.12]}, "bader_charge_e": -1.96, "largest_move_of_a_film_atom_Å": 0.49, "strain_energy_of_the_film_without_its_guests_on_the_structures_mesh_eV": 1.35, "wavenumbers_cm-1": "439 564 749", "it_and_its_neighbours_Å": "N 0.00 0.00 -3.41; Si 1.13 -0.94 -4.39; Si -1.38 0.23 -2.31; Mo 1.07 1.66 -3.11; Mo -1.25 0.42 -5.08"}}}, "barriers": {"rates": "By transition-state theory for one atom, at kT/h over the highest in free energy of the top and the two states, with no tunnelling or count of equivalent paths. Only that atom vibrates, harmonically and as in rev-vdW-DF2, with modes under 50 cm⁻¹ raised to that. At a top it has the two modes across its own motion.", "°C": [200, 300, 400], "from the face to the shallow state": {"route": "PET-MAD's route has 1 saddle. DFT tried the tops of 3 routes.", "inward": {"barrier_eV": {"rev-vdW-DF2": 2.24, "RPBE": 2.31, "BEEF-vdW": 2.27, "r²SCAN+rVV10": 2.45, "range": "0.21 eV, 9% of their mean size"}, "rev-vdW-DF2_zero_point_change_to_the_top_eV": -0.04, "rev-vdW-DF2_prefactor_at_300_°C_per_s": "9.6e+12", "log10_rate_constant_per_s": {"rev-vdW-DF2": [-10.5, -6.4, -3.5], "RPBE": [-11.3, -7.1, -4.0], "BEEF-vdW": [-10.8, -6.6, -3.7], "r²SCAN+rVV10": [-12.7, -8.2, -5.0], "range": [2.2, 1.8, 1.5]}}, "outward": {"barrier_eV": {"rev-vdW-DF2": 0.44, "RPBE": 0.33, "BEEF-vdW": 0.32, "r²SCAN+rVV10": 0.41, "range": "0.12 eV, 32% of their mean size"}, "rev-vdW-DF2_zero_point_change_to_the_top_eV": -0.03, "rev-vdW-DF2_prefactor_at_300_°C_per_s": "9.2e+12", "log10_rate_constant_per_s": {"rev-vdW-DF2": [8.6, 9.4, 10.0], "RPBE": [9.7, 10.3, 10.8], "BEEF-vdW": [9.8, 10.4, 10.8], "r²SCAN+rVV10": [8.9, 9.6, 10.2], "range": [1.2, 1.0, 0.8]}}, "top_in_rev-vdW-DF2": {"depth_Å": -0.5, "height_over_the_clean_face's_outermost_atoms_Å": -0.39, "nearest_neighbours_Å": {"Si": [1.71, 1.76]}, "bader_charge_e": -1.92, "largest_move_of_a_film_atom_Å": 0.55, "strain_energy_of_the_film_without_its_guests_on_the_structures_mesh_eV": 1.0, "wavenumbers_cm-1": "287 759", "it_and_its_neighbours_Å": "N 0.00 0.00 -0.39; Si 0.00 -1.69 -0.16; Si 0.02 1.17 -1.70"}, "minima_on_its_two_sides_in_rev-vdW-DF2": {"outer": {"is": "on the face", "depth_Å": -0.29, "eV_against_the_top_on_the_structures_mesh": -0.96}, "inner": {"is": "shallow", "depth_Å": 0.2, "eV_against_the_top_on_the_structures_mesh": -0.43}}}, "from the shallow state to the deep state": {"route": "PET-MAD's route has 6 saddles, of which DFT tried the highest 4.", "inward": {"no_single_barrier_or_rate": "On PET-MAD the route passes a minimum 1.0 eV under this state, at a depth of -1.0 Å, from which it has to climb 2.7 eV. If it is that deep, it would hold the atom, and the top's height wouldn't give the time that this way takes.", "top_over_this_state_eV": {"rev-vdW-DF2": 1.27, "RPBE": 1.29, "BEEF-vdW": 1.37, "r²SCAN+rVV10": 1.43, "range": "0.16 eV, 12% of their mean size"}}, "outward": {"no_single_barrier_or_rate": "In rev-vdW-DF2 on the structures' mesh, the route passes a minimum 0.47 eV under this state, at a depth of 1.5 Å, from which it has to climb 0.76 eV. That minimum would hold the atom, and the top's height wouldn't give the time that this way takes.", "top_over_this_state_eV": {"rev-vdW-DF2": 0.35, "RPBE": 0.34, "BEEF-vdW": 0.31, "r²SCAN+rVV10": 0.35, "range": "0.04 eV, 12% of their mean size"}}, "top_in_rev-vdW-DF2": {"depth_Å": 2.12, "height_over_the_clean_face's_outermost_atoms_Å": -2.88, "nearest_neighbours_Å": {"Si": [1.81, 1.87, 1.89], "Mo": [1.98]}, "bader_charge_e": -2.02, "largest_move_of_a_film_atom_Å": 0.41, "strain_energy_of_the_film_without_its_guests_on_the_structures_mesh_eV": 1.09, "wavenumbers_cm-1": "578 611", "it_and_its_neighbours_Å": "N 0.00 0.00 -2.88; Si 0.62 -0.76 -4.40; Si -1.76 0.38 -2.39; Si 0.58 -0.69 -1.21; Mo 0.70 1.85 -3.05"}, "minima_on_its_two_sides_in_rev-vdW-DF2": {"outer": {"is": "shallow", "depth_Å": 1.53, "eV_against_the_top_on_the_structures_mesh": -0.81}, "inner": {"is": "deep", "depth_Å": 2.76, "eV_against_the_top_on_the_structures_mesh": -0.35}}}}, "run_times": ["rev-vdW-DF2 single points on a crystal at several volumes in VASP (3 atoms): 444 s on 16 vCPUs (AMD EPYC).", "RPBE single points on a crystal at several volumes in VASP (3 atoms): 72 s on 16 vCPUs (AMD EPYC).", "BEEF-vdW single points on a crystal at several volumes in VASP (3 atoms): 454 s on 16 vCPUs (AMD EPYC).", "r²SCAN+rVV10 single points on a crystal at several volumes in VASP (3 atoms): 568 s on 16 vCPUs (AMD EPYC).", "a search with the learned potential PET-MAD, 6 runs (68 to 69 atoms): 26 to 6,277 s each on 16 vCPUs (AMD EPYC).", "rev-vdW-DF2 relaxation of a slab in VASP, with the learned potential PET-MAD choosing the steps, 16 runs (68 to 69 atoms): 417 to 1,797 s each on 16 vCPUs (AMD EPYC, Intel Xeon).", "rev-vdW-DF2 single point on a slab in VASP, with Bader's charges by critic2, 7 runs (68 to 69 atoms): 535 to 989 s each on 16 vCPUs (AMD EPYC, Intel Xeon).", "RPBE, BEEF-vdW and r²SCAN+rVV10 single points on a slab in VASP, 6 runs (68 to 69 atoms): 2,099 to 3,816 s each on 16 vCPUs (AMD EPYC, Intel Xeon).", "rev-vdW-DF2 test for spin in VASP (68 atoms): 1,069 s on 16 vCPUs (AMD EPYC).", "rev-vdW-DF2 test for spin, force constants of a guest, and single point without it in VASP, 5 runs (69 atoms): 1,819 to 2,279 s each on 16 vCPUs (AMD EPYC, Intel Xeon).", "rev-vdW-DF2 search for a saddle in VASP, with the learned potential PET-MAD choosing the steps, 7 runs (69 atoms): 868 to 1,635 s each on 16 vCPUs (AMD EPYC, Intel Xeon).", "rev-vdW-DF2 relaxations from a saddle's two sides in VASP, with the learned potential PET-MAD choosing the steps, 2 runs (69 atoms): 2,760 to 3,349 s each on 16 vCPUs (AMD EPYC).", "rev-vdW-DF2 band between two minima in VASP, with the learned potential PET-MAD choosing the steps (69 atoms): 5,280 s on 32 vCPUs (AMD EPYC).", "rev-vdW-DF2 relaxation of a molecule, and its single points in four functionals, in VASP, 2 runs (2 to 4 atoms): 132 to 197 s each on 16 vCPUs (AMD EPYC, Intel Xeon)."]}